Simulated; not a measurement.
{"formula": "Fe6CoAl", "space_group": "Cmmm", "property": "Bader charges", "method": {"name": "r²SCAN, with Bader's analysis of the density", "program": "our DFT code", "known_error": "In our tests on over 100 crystals, our DFT code's and VASP's mean charges of an element differed by 0.01 e in the median, and by about 0.3 e at most, in perchlorates, where our DFT code's match a calculation with all the electrons."}, "notes": ["Sites are numbered by element in the order of the structure's list, and are given only where an element's atoms differ by 0.05 e or more.", "A Bader charge is not an oxidation state: in a salt it's usually smaller, and in an alloy it also counts how the atoms share the space.", "Our own script averages the atoms' charges, and gives any maximum of the density on a bond between two like atoms of a non-metal or metalloid to those atoms.", "Electrons between the atoms, as in an electride, count as an atom's unless the density has a maximum there.", "The remaining notes are on the crystal's structure and ground state.", "r²SCAN puts the magnetic metals Cr, Fe and Co too low in energy beside many of their compounds, so one that has been made can seem unstable, most of all where that element is among its competing phases.", "r²SCAN can give a metal moments that are too large, or that the real one lacks, and can choose the wrong order."], "values": {"mean_charges_e": {"Fe": -0.16, "Co": -0.28, "Al": 1.26}, "charges_of_unlike_sites_e": {"Fe1": 0.01, "Fe2": -0.08, "Fe3": -0.07, "Fe4": 0.0, "Fe5": -0.05, "Fe6": -0.41, "Fe7": -0.04}, "mean_basin_volumes_Å3": {"Fe": 12.5, "Co": 12.1, "Al": 8.1}}, "structure": {"cell": {"a": 5.843, "b": 11.416, "c": 11.4}, "sites": [["Fe", "2a", 0, 0, 0], ["Fe", "2b", 0.5, 0, 0], ["Fe", "2c", 0.5, 0, 0.5], ["Fe", "2d", 0, 0, 0.5], ["Fe", "8n", 0, 0.2554, 0.2518], ["Fe", "16r", 0.2393, 0.122, 0.3715], ["Fe", "16r", 0.2431, 0.1279, 0.1218], ["Co", "4i", 0, 0.252, 0], ["Co", "4k", 0, 0, 0.2462], ["Al", "4j", 0, 0.2576, 0.5], ["Al", "4l", 0, 0.5, 0.2441]], "relaxed_in": "r²SCAN", "starting_structure": "a calculated one from the Alexandria database"}, "ground_state": {"method": "r²SCAN", "program": "our DFT code", "energy_above_hull_meV_per_atom": 26, "magnetic_order": "ferromagnetic"}, "run_times": {"this_property": ["Our DFT code, r²SCAN single point with Bader charges (32 atoms, 288 k-points, spin-polarised): 3.5 min on 16 vCPUs (Intel Xeon)."]}}